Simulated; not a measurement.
{"formula": "BeSnAs2", "space_group": "I-42d", "property": "point defect", "of": {"defect": "Cr on Sn's site"}, "method": {"name": "r²SCAN supercell at one k-point, searched from several starting structures in PBEsol, corrected for its size, and set against HSE06's band edges", "program": "VASP 6.6.1, with our DFT code for the band edges and the permittivity, and pydefect 0.10.1 for the correction", "known_error": "Twenty-nine levels of Ti to Cu, nearly all in tetrahedral semiconductors, were 0.2 eV from measured ones on average, but both in gaps of over 3.5 eV were 0.8 too high; formation energies were 0.5 eV off for Schottky and Frenkel pairs, nearly all in halides, and a like calculation of neutral oxygen vacancies was 0.8 eV off."}, "notes": ["Charges from +2 to −2 were calculated, in a supercell of 48 atoms whose images lie 10.5 Å apart. There, at one mean-value k-point, away from Γ, VASP relaxed 25 defect structures with PBEsol, and then, with r²SCAN, the best at each charge that the defect held. A relaxation stops, often at its first step in the second functional, once it is predicted to gain under 4 meV more in the first or 8 meV in the second, and that gain is counted. One that runs out of steps may have up to 50 meV left. The size correction (after Kumagai and Oba) uses a static permittivity of 13.2 to 13.3 by axis.", "The remaining notes are on the crystal's structure and ground state.", "With spin–orbit coupling a gap in r²SCAN is usually too narrow, so it needn't be nearer the real one than the gap without."], "caution": "Some of these results are doubtful; see the notes after them.", "values": {"host_band_gap_eV": 1.33, "stable_charges": [0, -1, -2], "transition_levels": [{"charges": "0/-1", "above_valence_band_eV": 0.53, "below_conduction_band_eV": 0.8}, {"charges": "-1/-2", "above_valence_band_eV": 1.25, "below_conduction_band_eV": 0.09}], "formation_energy_with_fermi_level_at_valence_band_top_eV": {"0": 1.35, "-1": 1.88, "-2": 3.13}, "formation_energy_with_fermi_level_in_mid_gap_eV": 1.22, "growth_for_these_energies": {"favours_the_defect": "most", "chemical_potentials_from_elements_at_0_K_eV": {"Cr": -0.53, "Sn": -0.29}, "in_equilibrium_with": ["solid BeAs₂ (structure by analogy)", "solid CrAs from the Materials Project", "solid CrBe₂ from our own calculations"]}, "unpaired_electrons": {"0": 2, "-1": 3, "-2": 4}, "capture_of_a_carrier": {"charge_before": 0, "captures": "electron", "zero_phonon_line_eV": 0.8, "relaxation_energy_eV": 0.19, "mean_phonon_energy_meV": 32, "huang_rhys_factor": 6.0, "classical_barrier_to_nonradiative_capture_eV": 0.48, "emission_peak_if_radiative_eV": 0.61, "emission_width_at_300_K_eV": 0.25}}, "structure": {"cell": {"a": 5.613, "c": 11.295}, "sites": [["Be", "4a", 0, 0, 0], ["Sn", "4b", 0, 0, 0.5], ["As", "8d", 0.1974, 0.25, 0.125]], "relaxed_in": "r²SCAN", "starting_structure": "a calculated one from the Materials Project"}, "ground_state": {"method": "r²SCAN", "program": "our DFT code", "energy_above_hull_meV_per_atom": 0, "magnetic_order": "none"}, "notes_on_the_results": {"notes": ["Aligned by the mean electrostatic potential, HSE06's valence-band top lies 0.19 eV below r²SCAN's, and its conduction-band bottom 0.16 eV above r²SCAN's, whose gap is 0.98 eV with the supercell's settings. These values leave out spin–orbit coupling, which narrows the ground state's gap by 0.11 eV. Unless it is said below, a deep level stays put while those edges move, so its depth changes by that edge's shift.", "At a charge of 0, with two unpaired electrons and 79% of the atoms' spin on one Cr, it has 4 As at 2.46 Å, where Sn had 4 As at 2.62 Å. At a charge of −1, with three unpaired electrons and 86% of the atoms' spin on one Cr, it has 4 As at 2.50 Å, where Sn had 4 As at 2.62 Å. At a charge of −2, with four unpaired electrons and 88% of the atoms' spin on one Cr, it has 4 As at 2.50 to 2.53 Å, where Sn had 4 As at 2.62 Å.", "At a charge of 0 the defect can capture an electron from the conduction-band bottom, which frees 0.80 eV. The atoms then move, by 2.6 amu^½ Å in mass-weighted distance, and give 0.19 eV to phonons, so the emission peaks at 0.61 eV. Of that relaxation, 0.03 eV is the correction for the cell's size, mostly for the ions' polarisation beyond it. The motion and its forces are only those within the cell. By the forces that set off that motion, the phonons' mean energy is 32 meV, and so the Huang–Rhys factor is 6.0. That makes the band 0.18 eV wide at half its height in the cold, and 0.25 eV at 300 K. The two states' parabolas cross 0.48 eV up, which is the classical barrier to capture without light. Any error in HSE06's gap passes into these energies. Stiff modes rule the phonons' mean energy, so the Huang–Rhys factor is a lower bound. This isn't the light of a transition within Cr's own d or f shells, which wasn't calculated. In our tests in GaN, this method's emission peaks were 0.15 to 0.9 eV too low.", "At a charge of 0 at least one starting structure didn't settle, or rearranged the whole cell, and is left out. Where Cr has a partly filled d or f shell, its levels are less sure, since r²SCAN misplaces such a shell. That near the conduction-band bottom, and at so high a charge, (−1/−2) may not lie in the gap at all, given the error of the correction for the cell's size.", "With the Fermi level at the valence-band top, the formation energy is 3.27 eV at a charge of +2. By these runs that charge is never stable, and in a larger cell the defect may not keep it.", "The level (−1/−2) lies inside r²SCAN's own conduction band, and would leave the gap if it moved with that edge to HSE06's. Only the nearest neighbours are listed, so longer bonds may be left out.", "The remaining notes are on the crystal's structure and ground state.", "At its size, the gap in r²SCAN is typically 20 to 40% too narrow, by our tests, and can be under half the real one."]}, "run_times": {"this_property": ["Our DFT code, r²SCAN single point (8 atoms, 75 k-points): 9 s on 4 vCPUs (Intel Xeon Platinum 8375C).", "Our DFT code, HSE06 single point with band energies, 2 runs (8 atoms, 75 k-points, bands at 1 k-point): 29 s each on 16 vCPUs.", "Our DFT code, r²SCAN single point with band energies (8 atoms, 5×5×5 k-mesh, bands at 4 k-points): 6 s on 4 vCPUs (AMD EPYC).", "Our DFT code, r²SCAN DFPT Γ-point phonons, permittivity and Born charges with their ground state (8 atoms, 147 k-points, 8×8×8 k-mesh for the density and further k-points of its own for the field's response): 5.8 min on 4 vCPUs (Intel Xeon Platinum 8375C).", "pydefect, finite-size charge corrections, 22 runs: 2 to 3 s each on 4 vCPUs (AMD EPYC), summing to 48 s.", "Its runs, timed or not, include those on the perfect crystal, and any on an element, but not those behind its hull of competing phases."]}}